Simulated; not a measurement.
{"material": "Au₅Sn with Zn on 4 of 20 Au sites and Al on 1 of 4 Sn sites", "family": "alloyed compounds of solder joints and wire bonds", "design": {"compound": "Au5Sn", "pad_additive": "Zn", "pad_percent": 20, "solder_additive": "Al", "solder_percent": 20}, "formula": "Au16Zn4Sn3Al", "started_from": "a measured structure of the plain compound (Osada et al., Transactions of the Japan Institute of Metals, 1974; Crystallography Open Database 1510571)", "space_group_of_that_start": "R32", "method": "r²SCAN, at 0 K, with the cell and atoms relaxed and without spin–orbit coupling", "check_against_measurements": {"summary": "For plain compounds the change of volume passed its check against diffraction, where differences between two missed by 1.6 percentage points (root mean square, 106 crystals), or 2.1 for those of Fe and Co (19). So did an additive's effect on it in alloys without Fe or Co, missing by 0.8 in 10 series. The heat was compared with calorimetry on 52 crystals, and on 11 additions, whose effects it missed by 3.7 kJ for each mole of atoms, against a bar of 2.5, and the energy above rivals is unchecked.", "properties": {"change of volume": {"bar": "missed, with an error in an additive's effect of 1.01 percentage points in alloys with Fe or Co, the only ones that missed, against a bar of 1 and 1.7 for predicting no change", "least_change_taken_as_resolved": "2.2 percentage points"}, "heat of reaction": {"bar": "missed, with an error in a change of 11 kJ for each mole of atoms, against a bar of 8 and 27 for predicting no change", "least_change_taken_as_resolved": "11.1 kJ/mol of atoms"}}}, "warnings": "The compound is in the lowest of the ordered structures that were tried, which isn't always the one that is known, and it may form only when hot or under pressure. Most measured compounds of Cu, Ni, Fe and Co give out more heat than is calculated, so a positive heat needn't mean that one doesn't form. The rivals are the elements and a list of binary compounds, calculated in the same way, with no solid solutions or ternary compounds. Phonons aren't tested.", "volume_change_on_forming_from_the_solid_elements_percent": 0.04, "heat_of_formation_kJ_per_mole_of_atoms": -12.55, "energy_above_its_rivals_kJ_per_mole_of_atoms": 5.3, "rivals_lowest_mixture_by_shares_of_the_atoms": {"Au2Al": 0.125, "Au3Zn": 0.583, "AuSn": 0.25, "AuZn": 0.042}, "largest_move_of_an_atom_on_relaxing_angstrom": 1.23, "largest_strain_of_the_cells_shape_percent": 7.3, "passes_the_test_of_stability": false, "test_of_stability": "On relaxing, no atom moves by over 0.6 Å and the cell's shape strains by at most 12%. The crystal also lies at most 5 kJ for each mole of atoms above its rivals, or, if the compound without additives already lies above its own rivals, at most 5 kJ more than that.", "volume_cubic_angstrom_per_atom": 18.213, "density_g_per_cm3": 14.421, "structure_before_relaxing": {"cell_angstrom": [[7.5786, 0.0, 0.0], [0.7315, 7.5432, 0.0], [3.4235, 3.1076, 7.5139]], "symbols": ["Au", "Au", "Au", "Au", "Au", "Al", "Zn", "Au", "Au", "Au", "Au", "Sn", "Au", "Au", "Zn", "Au", "Zn", "Sn", "Au", "Au", "Au", "Au", "Zn", "Sn"], "fractional_positions": [[0.25395, 0.25395, 0.8307], [0.24605, 0.24605, 0.1693], [0.58685, 0.41315, 0.5], [0.33157, 0.66842, 0.66315], [0.58158, 0.41842, 0.83685], [0.75, 0.75, 0.5], [0.75395, 0.75395, 0.8307], [0.74605, 0.74605, 0.1693], [0.08685, 0.91315, 0.5], [0.83158, 0.16842, 0.66315], [0.08158, 0.91843, 0.83685], [0.25, 0.25, 0.5], [0.50395, 0.00395, 0.3307], [0.49605, 0.99605, 0.6693], [0.83685, 0.16315, -0.0], [0.58158, 0.41842, 0.16315], [0.83158, 0.16842, 0.33685], [0.0, 0.5, -0.0], [0.00395, 0.50395, 0.3307], [0.99605, 0.49605, 0.6693], [0.33685, 0.66315, -0.0], [0.08158, 0.91842, 0.16315], [0.33158, 0.66842, 0.33685], [0.5, -0.0, -0.0]]}, "structure_after_relaxing": {"cell_angstrom": [[7.3689, -0.0462, 0.3684], [0.6588, 7.5172, 0.2002], [3.6703, 3.2462, 8.1429]], "symbols": ["Au", "Au", "Au", "Au", "Au", "Al", "Zn", "Au", "Au", "Au", "Au", "Sn", "Au", "Au", "Zn", "Au", "Zn", "Sn", "Au", "Au", "Au", "Au", "Zn", "Sn"], "fractional_positions": [[0.1108, 0.27037, 0.9194], [0.27119, 0.19417, 0.17521], [0.60308, 0.4327, 0.45068], [0.35157, 0.62998, 0.65409], [0.57127, 0.43935, 0.85851], [0.7415, 0.68524, 0.53318], [0.77573, 0.75332, 0.82498], [0.73932, 0.75949, 0.12366], [0.04834, 0.90833, 0.51152], [0.78109, 0.17949, 0.67662], [0.07745, 0.97693, 0.79634], [0.28201, 0.24391, 0.46077], [0.54138, -0.0116, 0.31296], [0.53413, 0.96204, 0.62357], [0.75523, 0.1382, -0.02415], [0.7271, 0.37974, 0.12455], [0.86397, 0.19272, 0.35718], [0.11381, 0.59346, -0.00409], [0.02029, 0.51924, 0.34602], [0.99374, 0.49977, 0.66515], [0.417, 0.6254, 0.08972], [-0.03867, 0.92638, 0.22955], [0.32836, 0.68699, 0.36588], [0.39054, 0.01385, -0.07136]]}, "additives_sites": "One ordered arrangement, the lowest that the learned potential PET-MAD found on relaxing candidates. It also gave the starting volume.", "run_times": ["search of arrangements with the learned potential PET-MAD (24 atoms): 159 s on 16 vCPUs (AMD EPYC).", "r²SCAN relaxation of the cell (24 atoms): 1,947 s on 16 vCPUs (AMD EPYC).", "r²SCAN relaxation of the cell (24 atoms): 2,070 s on 60 vCPUs (AMD EPYC).", "r²SCAN bands in the DFT code (24 atoms): 72 s on 60 vCPUs (AMD EPYC)."]}